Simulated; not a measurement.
{"formula": "ThS", "space_group": "Fm-3m", "property": "relaxed structure and ground state", "method": {"name": "SCAN", "program": "VASP 6.6.1", "in_general": "The crystal is relaxed with density functional theory in VASP, a plane-wave PAW code, using SCAN, a meta-GGA functional, with spin. DFT starts from a learned potential's guess (PET-MAD or PET-OMat) where that lies near the starting structure, and from the starting structure too where the guess goes far. A few collinear magnetic orders are tried wherever a moment survives, and the relaxation keeps the starting symmetry unless such an order lowers it. All this is at 0 K, for perfectly ordered crystals, without zero-point energy, spin–orbit coupling, a Hubbard U or long-range dispersion forces. VASP gives the energies, forces and stresses, and our own optimiser moves the atoms and the cell, with the stress corrected for the finite cutoff."}, "notes": ["Thorium has no stable isotope, so this crystal is radioactive."], "structure": {"cell": {"a": 5.707}, "sites": [["Th", "4a", 0, 0, 0], ["S", "4b", 0.5, 0.5, 0.5]], "relaxed_in": "SCAN", "starting_structure": "a measured one from the Crystallography Open Database", "before_relaxation": {"space_group": "Fm-3m", "cell": {"a": 5.671}, "sites": [["Th", "4a", 0, 0, 0], ["S", "4b", 0.5, 0.5, 0.5]]}}, "values": {"volume_Å3_per_atom": 23.23, "density_g_per_cm3": 9.44, "formation_energy_eV_per_atom": -1.987, "band_gap_eV": 0.0, "magnetic_order": "none"}, "measured": ["Measured at an unlisted temperature: a = 5.671 Å (Lovell et al., Journal of Nuclear Materials 39, 303, 1971; COD 1538652). The relaxed volume is 1.9% larger."], "notes_on_the_results": {"notes": ["Relaxed ThS: space group Fm-3m, 2 atoms in the primitive cell, 23.23 Å³ per atom, 9.44 g/cm³", "Neighbours: Th has 6 S at 2.85 Å [ThS₆ octahedron]. S has 6 Th at 2.85 Å.", "Formation energy: −1.987 eV per atom, from fcc Th (space group Fm-3m) and orthorhombic S₈ (space group Fddd).", "Magnetism: no moments. No lower state came from starting with parallel spins. The first, coarse run had moments, which died in the relaxation.", "Band gap (SCAN): none, so it is a metal. The density of states at the Fermi level, averaged over about 0.1 eV, is 0.65 per eV per atom."]}, "run_times": {"this_calculation": ["VASP, SCAN single point, 3 runs (2 atoms, light settings): from 21 s (1,024 k-points) to 44 s (1,024 k-points, spin-polarised) on 4 vCPUs (AMD EPYC), summing to 88 s.", "The learned potential PET-OMat, finite-difference Hessian to precondition DFT's relaxation, 3 runs (2 atoms): 8 to 10 s each on 4 vCPUs (AMD EPYC), summing to 27 s.", "VASP, SCAN relaxation, 3 runs (2 atoms, 3 steps): from 95 s (13×13×13 k-mesh) to 2.4 min (1,024 k-points, spin-polarised) on 4 vCPUs (AMD EPYC), summing to 6.1 min.", "VASP, SCAN single point with band energies (2 atoms, 1,024 k-points, bands at 96 k-points): 54 s on 4 vCPUs (AMD EPYC).", "Together these used 36 vCPU-minutes."]}}